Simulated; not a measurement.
{"material": "Al₀.₆₂₅Ga₀.₃₇₅N/Al₀.₉₃₇₅Ga₀.₀₆₂₅N on AlN(0001)", "family": "junctions of wurtzite nitrides and oxides", "design": {"substrate": "AlN", "face": "0001", "first": "Al0.625Ga0.375N", "second": "Al0.9375Ga0.0625N"}, "junction": "Al₀.₆₂₅Ga₀.₃₇₅N/Al₀.₉₃₇₅Ga₀.₀₆₂₅N on AlN(0001)", "substrate": "AlN", "face": "0001", "method": "VASP. Each layer is strained to the substrate's lattice and relaxed in r²SCAN+rVV10. Its band edges are HSE06's, plus the shift that spin–orbit coupling gives the valence edge in r²SCAN. A superlattice of the two, relaxed in r²SCAN, lines them up. An alloy's conduction edge is the centre of its lowest unfolded valley.", "check_against_measurements": {"summary": "Against ten measured wurtzite junctions, all with GaN or ZnO as one side, changes in the barrier for holes were worse than predicting none. That comes from ScAlN on GaN, which missed a second-hand value (Jin et al., 2020, as quoted by Lonergan et al., 2026) by 0.79 eV. Our DFT code gives the same barrier within 0.01, and the cause is unchecked. Scandium was left out of these rules after that was seen. The other nine missed by 0.07 on average, where their measured barriers average only 0.11 and none is over 0.25, so they miss the bar too. Of four barriers for electrons, two came out at about half the measured value, and one at over twice it. Larger barriers are unchecked, and the gaps weren't scored.", "properties": {"barrier for electrons": {"bar": "missed, with only four measured junctions against the six needed, which were 0.18 eV off on barriers that average 0.33", "least_change_taken_as_resolved": "0.35 eV"}, "barrier for holes": {"bar": "missed, with an error in a change of 0.25 eV, or 0.09 without one junction with scandium, where predicting no change has 0.17 and the bar is half of that", "least_change_taken_as_resolved": "0.35 eV"}}, "failed": {"barrier for holes, counting one junction with scandium, which was then left out of the family": "an error in a change of 0.25 eV, against a bar of 0.09 and 0.17 for predicting no change"}}, "limits": "The atoms are at rest and the interfaces abrupt. Each layer is taken as coherent and uniform, whether or not it could be grown so. This method's gaps are mostly too small, by up to about 0.3 eV in cubic III–V compounds, 0.5 in cubic II–VI ones and 0.9 in ZnO, so it can close a narrow gap that is really open. On this polar face the layers' polarisation gives them fields. The barriers are the steps at the interfaces, without those. An alloy's small cell can split its top valence bands without any strain, which lifts its valence edge. The small cell also mixes the valleys, so the conduction edge can lie 0.3 eV above the cell's lowest level, and is then uncertain by about 0.1. The line-up is the mean over two cuts of the alloy's cell, of which the first is shown.", "definition": "A barrier is the step in energy that a carrier meets in passing from the first layer into the second, as the mean of the superlattice's two interfaces. For electrons it is the second layer's conduction edge less the first's, and for holes the first layer's valence edge less the second's.", "barriers_eV": {"HSE06": {"electrons": 0.507, "holes": 0.275}, "HSE06 with spin–orbit coupling": {"electrons": 0.507, "holes": 0.275}}, "alignment_as_calculated": "of type I, with both carriers in the first layer, though its smaller barrier is near enough to zero for the method's error to change the type", "fields_along_0001_in_the_superlattices_layers_MV_per_cm": [-2.3, 2.1], "first_layer": {"material": "Al0.625Ga0.375N", "cell": "one special quasirandom structure of 32 atoms", "unstrained_a_by_Vegards_law_A": 3.132, "mean_strain_in_plane_percent": -0.96, "strain_along_growth_axis_percent": 0.65, "mean_tensile_stress_in_plane_GPa": -4.4, "mean_bond_lengths_A": {"Al–N": 1.884, "Ga–N": 1.933}, "band_gap_eV": {"HSE06": 4.692, "HSE06 with spin–orbit coupling": 4.692}, "HSE06_valleys_above_conduction_edge_eV": {"Γ": [0.0], "U": [1.19, 1.21, 1.19], "K": [1.5], "M": [2.11, 2.19, 2.11]}, "r2SCAN_splitting_of_top_two_valence_bands_by_strain_and_the_cells_low_symmetry_eV": 0.086, "structure_before_relaxing": {"cell_A": [[6.204, 0.0, 0.0], [-3.102, 5.373, 0.0], [0.0, 0.0, 10.156]], "symbols": ["Al", "N", "Al", "N", "Al", "N", "Ga", "N", "Al", "N", "Ga", "N", "Ga", "N", "Al", "N", "Al", "N", "Al", "N", "Al", "N", "Ga", "N", "Al", "N", "Ga", "N", "Ga", "N", "Al", "N"], "positions_A": [[-0.0, 1.791, 1.27], [-0.0, 1.791, 3.174], [1.551, 0.895, 3.809], [1.551, 0.895, 0.635], [-0.0, 1.791, 6.348], [-0.0, 1.791, 8.252], [1.551, 0.895, 8.887], [1.551, 0.895, 5.713], [-1.551, 4.477, 1.27], [-1.551, 4.477, 3.174], [-0.0, 3.582, 3.809], [-0.0, 3.582, 0.635], [-1.551, 4.477, 6.348], [-1.551, 4.477, 8.252], [-0.0, 3.582, 8.887], [-0.0, 3.582, 5.713], [3.102, 1.791, 1.27], [3.102, 1.791, 3.174], [4.653, 0.895, 3.809], [4.653, 0.895, 0.635], [3.102, 1.791, 6.348], [3.102, 1.791, 8.252], [4.653, 0.895, 8.887], [4.653, 0.895, 5.713], [1.551, 4.477, 1.27], [1.551, 4.477, 3.174], [3.102, 3.582, 3.809], [3.102, 3.582, 0.635], [1.551, 4.477, 6.348], [1.551, 4.477, 8.252], [3.102, 3.582, 8.887], [3.102, 3.582, 5.713]]}, "structure_after_relaxing": {"cell_A": [[6.204, 0.0, 0.0], [-3.102, 5.373, 0.0], [0.0, 0.0, 10.164]], "symbols": ["Al", "N", "Al", "N", "Al", "N", "Ga", "N", "Al", "N", "Ga", "N", "Ga", "N", "Al", "N", "Al", "N", "Al", "N", "Al", "N", "Ga", "N", "Al", "N", "Ga", "N", "Ga", "N", "Al", "N"], "positions_A": [[0.0, 1.791, 1.277], [0.0, 1.751, 3.165], [1.551, 0.898, 3.792], [1.551, 0.901, 0.69], [-0.0, 1.784, 6.332], [-0.0, 1.829, 8.224], [1.551, 0.906, 8.906], [1.551, 0.931, 5.697], [-1.551, 4.474, 1.25], [-1.551, 4.517, 3.137], [-0.0, 3.582, 3.792], [0.0, 3.573, 0.646], [-1.551, 4.483, 6.366], [-1.551, 4.441, 8.319], [0.0, 3.573, 8.91], [0.0, 3.547, 5.73], [3.102, 1.791, 1.277], [3.102, 1.751, 3.165], [4.653, 0.898, 3.792], [4.653, 0.901, 0.69], [3.102, 1.784, 6.332], [3.102, 1.829, 8.224], [4.653, 0.906, 8.906], [4.653, 0.931, 5.697], [1.551, 4.474, 1.25], [1.551, 4.517, 3.137], [3.102, 3.582, 3.792], [3.102, 3.573, 0.646], [1.551, 4.483, 6.366], [1.551, 4.441, 8.319], [3.102, 3.573, 8.91], [3.102, 3.547, 5.73]]}}, "second_layer": {"material": "Al0.9375Ga0.0625N", "cell": "one special quasirandom structure of 32 atoms", "unstrained_a_by_Vegards_law_A": 3.107, "mean_strain_in_plane_percent": -0.16, "strain_along_growth_axis_percent": 0.13, "mean_tensile_stress_in_plane_GPa": -0.7, "mean_bond_lengths_A": {"Al–N": 1.887, "Ga–N": 1.938}, "band_gap_eV": {"HSE06": 5.474, "HSE06 with spin–orbit coupling": 5.474}, "HSE06_valleys_above_conduction_edge_eV": {"Γ": [0.0], "U": [0.77, 0.77, 0.77], "K": [0.87], "M": [1.62, 1.62, 1.62]}, "r2SCAN_splitting_of_top_two_valence_bands_by_strain_and_the_cells_low_symmetry_eV": 0.139, "structure_before_relaxing": {"cell_A": [[6.204, 0.0, 0.0], [-3.102, 5.373, 0.0], [0.0, 0.0, 9.976]], "symbols": ["Al", "N", "Al", "N", "Al", "N", "Al", "N", "Al", "N", "Al", "N", "Al", "N", "Al", "N", "Al", "N", "Al", "N", "Al", "N", "Al", "N", "Al", "N", "Al", "N", "Al", "N", "Ga", "N"], "positions_A": [[-0.0, 1.791, 1.247], [-0.0, 1.791, 3.117], [1.551, 0.895, 3.741], [1.551, 0.895, 0.623], [-0.0, 1.791, 6.235], [-0.0, 1.791, 8.105], [1.551, 0.895, 8.729], [1.551, 0.895, 5.611], [-1.551, 4.477, 1.247], [-1.551, 4.477, 3.117], [-0.0, 3.582, 3.741], [-0.0, 3.582, 0.623], [-1.551, 4.477, 6.235], [-1.551, 4.477, 8.105], [-0.0, 3.582, 8.729], [-0.0, 3.582, 5.611], [3.102, 1.791, 1.247], [3.102, 1.791, 3.117], [4.653, 0.895, 3.741], [4.653, 0.895, 0.623], [3.102, 1.791, 6.235], [3.102, 1.791, 8.105], [4.653, 0.895, 8.729], [4.653, 0.895, 5.611], [1.551, 4.477, 1.247], [1.551, 4.477, 3.117], [3.102, 3.582, 3.741], [3.102, 3.582, 0.623], [1.551, 4.477, 6.235], [1.551, 4.477, 8.105], [3.102, 3.582, 8.729], [3.102, 3.582, 5.611]]}, "structure_after_relaxing": {"cell_A": [[6.204, 0.0, 0.0], [-3.102, 5.373, 0.0], [0.0, 0.0, 9.979]], "symbols": ["Al", "N", "Al", "N", "Al", "N", "Al", "N", "Al", "N", "Al", "N", "Al", "N", "Al", "N", "Al", "N", "Al", "N", "Al", "N", "Al", "N", "Al", "N", "Al", "N", "Al", "N", "Ga", "N"], "positions_A": [[0.0, 1.791, 1.232], [0.0, 1.791, 3.129], [1.549, 0.896, 3.728], [1.552, 0.895, 0.638], [0.0, 1.791, 6.221], [0.0, 1.791, 8.125], [1.551, 0.896, 8.717], [1.548, 0.897, 5.622], [-1.545, 4.481, 1.244], [-1.548, 4.479, 3.139], [0.0, 3.58, 3.728], [-0.0, 3.583, 0.638], [-1.549, 4.479, 6.21], [-1.517, 4.497, 8.103], [-0.0, 3.581, 8.717], [0.0, 3.578, 5.622], [3.102, 1.784, 1.244], [3.102, 1.788, 3.139], [4.655, 0.896, 3.728], [4.652, 0.895, 0.638], [3.102, 1.788, 6.21], [3.102, 1.751, 8.103], [4.653, 0.896, 8.717], [4.656, 0.897, 5.622], [1.545, 4.481, 1.244], [1.548, 4.479, 3.139], [3.102, 3.582, 3.724], [3.102, 3.582, 0.699], [1.549, 4.479, 6.21], [1.517, 4.497, 8.103], [3.102, 3.582, 8.725], [3.102, 3.582, 5.625]]}}, "superlattice_before_relaxing": {"cell_A": [[6.204, 0.0, 0.0], [-3.102, 5.373, 0.0], [0.0, 0.0, 30.215]], "symbols": ["Al", "N", "Al", "N", "Al", "N", "Ga", "N", "Al", "N", "Ga", "N", "Ga", "N", "Al", "N", "Al", "N", "Al", "N", "Al", "N", "Ga", "N", "Al", "N", "Ga", "N", "Ga", "N", "Al", "N", "Al", "N", "Al", "N", "Al", "N", "Ga", "N", "Al", "N", "Al", "N", "Al", "N", "Ga", "N", "Al", "N", "Al", "N", "Al", "N", "Al", "N", "Al", "N", "Al", "N", "Al", "N", "Al", "N", "Al", "N", "Al", "N", "Al", "N", "Al", "N", "Al", "N", "Al", "N", "Al", "N", "Ga", "N", "Al", "N", "Al", "N", "Al", "N", "Al", "N", "Al", "N", "Al", "N", "Al", "N", "Al", "N"], "positions_A": [[0.0, 1.791, 1.277], [0.0, 1.751, 3.165], [1.551, 0.898, 3.792], [1.551, 0.901, 0.69], [0.0, 1.784, 6.332], [0.0, 1.829, 8.224], [1.551, 0.906, 8.906], [1.551, 0.931, 5.697], [-1.551, 4.474, 1.25], [-1.551, 4.517, 3.137], [-0.0, 3.582, 3.792], [0.0, 3.573, 0.646], [-1.551, 4.483, 6.366], [-1.551, 4.441, 8.319], [0.0, 3.573, 8.91], [0.0, 3.547, 5.73], [3.102, 1.791, 1.277], [3.102, 1.751, 3.165], [4.653, 0.898, 3.792], [4.653, 0.901, 0.69], [3.102, 1.784, 6.332], [3.102, 1.829, 8.224], [4.653, 0.906, 8.906], [4.653, 0.931, 5.697], [1.551, 4.474, 1.25], [1.551, 4.517, 3.137], [3.102, 3.582, 3.792], [3.102, 3.573, 0.646], [1.551, 4.483, 6.366], [1.551, 4.441, 8.319], [3.102, 3.573, 8.91], [3.102, 3.547, 5.73], [0.0, 1.791, 11.441], [0.0, 1.751, 13.329], [1.551, 0.898, 13.956], [1.551, 0.901, 10.854], [-1.551, 4.474, 11.414], [-1.551, 4.517, 13.301], [-0.0, 3.582, 13.956], [0.0, 3.573, 10.81], [3.102, 1.791, 11.441], [3.102, 1.751, 13.329], [4.653, 0.898, 13.956], [4.653, 0.901, 10.854], [1.551, 4.474, 11.414], [1.551, 4.517, 13.301], [3.102, 3.582, 13.956], [3.102, 3.573, 10.81], [0.0, 1.791, 16.478], [0.0, 1.791, 18.375], [1.549, 0.896, 18.974], [1.552, 0.895, 15.884], [0.0, 1.791, 21.467], [0.0, 1.791, 23.371], [1.551, 0.896, 23.963], [1.548, 0.897, 20.868], [-1.545, 4.481, 16.49], [-1.548, 4.479, 18.386], [0.0, 3.58, 18.974], [0.0, 3.583, 15.884], [-1.549, 4.479, 21.456], [-1.517, 4.497, 23.349], [0.0, 3.581, 23.963], [0.0, 3.578, 20.868], [3.102, 1.784, 16.49], [3.102, 1.788, 18.386], [4.655, 0.896, 18.974], [4.652, 0.895, 15.884], [3.102, 1.788, 21.456], [3.102, 1.751, 23.349], [4.653, 0.896, 23.963], [4.656, 0.897, 20.868], [1.545, 4.481, 16.49], [1.548, 4.479, 18.386], [3.102, 3.582, 18.971], [3.102, 3.582, 15.945], [1.549, 4.479, 21.456], [1.517, 4.497, 23.349], [3.102, 3.582, 23.971], [3.102, 3.582, 20.872], [0.0, 1.791, 26.457], [0.0, 1.791, 28.354], [1.549, 0.896, 28.953], [1.552, 0.895, 25.864], [-1.545, 4.481, 26.469], [-1.548, 4.479, 28.365], [0.0, 3.58, 28.953], [0.0, 3.583, 25.864], [3.102, 1.784, 26.469], [3.102, 1.788, 28.365], [4.655, 0.896, 28.953], [4.652, 0.895, 25.864], [1.545, 4.481, 26.469], [1.548, 4.479, 28.365], [3.102, 3.582, 28.95], [3.102, 3.582, 25.924]]}, "superlattice_after_relaxing": {"cell_A": [[6.204, 0.0, 0.0], [-3.102, 5.373, 0.0], [0.0, 0.0, 30.215]], "symbols": ["Al", "N", "Al", "N", "Al", "N", "Ga", "N", "Al", "N", "Ga", "N", "Ga", "N", "Al", "N", "Al", "N", "Al", "N", "Al", "N", "Ga", "N", "Al", "N", "Ga", "N", "Ga", "N", "Al", "N", "Al", "N", "Al", "N", "Al", "N", "Ga", "N", "Al", "N", "Al", "N", "Al", "N", "Ga", "N", "Al", "N", "Al", "N", "Al", "N", "Al", "N", "Al", "N", "Al", "N", "Al", "N", "Al", "N", "Al", "N", "Al", "N", "Al", "N", "Al", "N", "Al", "N", "Al", "N", "Al", "N", "Ga", "N", "Al", "N", "Al", "N", "Al", "N", "Al", "N", "Al", "N", "Al", "N", "Al", "N", "Al", "N"], "positions_A": [[0.0, 1.786, 1.253], [0.0, 1.75, 3.151], [1.551, 0.901, 3.78], [1.55, 0.898, 0.647], [-0.0, 1.786, 6.324], [-0.0, 1.83, 8.223], [1.551, 0.906, 8.902], [1.551, 0.934, 5.692], [-1.552, 4.482, 1.244], [-1.551, 4.521, 3.133], [-0.0, 3.582, 3.776], [-0.0, 3.579, 0.658], [-1.551, 4.484, 6.356], [-1.551, 4.441, 8.319], [0.0, 3.573, 8.906], [0.0, 3.548, 5.723], [3.102, 1.786, 1.25], [3.102, 1.75, 3.149], [4.653, 0.901, 3.78], [4.654, 0.898, 0.647], [3.102, 1.786, 6.324], [3.102, 1.83, 8.223], [4.653, 0.906, 8.902], [4.653, 0.934, 5.692], [1.552, 4.482, 1.244], [1.551, 4.521, 3.133], [3.102, 3.582, 3.776], [3.102, 3.58, 0.654], [1.551, 4.484, 6.356], [1.551, 4.441, 8.319], [3.102, 3.573, 8.906], [3.102, 3.548, 5.723], [-0.0, 1.793, 11.442], [0.0, 1.754, 13.338], [1.551, 0.895, 13.954], [1.551, 0.901, 10.86], [-1.551, 4.473, 11.412], [-1.551, 4.514, 13.305], [-0.0, 3.583, 13.968], [-0.0, 3.573, 10.812], [3.102, 1.792, 11.441], [3.102, 1.754, 13.338], [4.653, 0.895, 13.954], [4.653, 0.901, 10.86], [1.551, 4.473, 11.412], [1.551, 4.514, 13.305], [3.102, 3.583, 13.966], [3.102, 3.573, 10.812], [-0.0, 1.782, 16.474], [0.0, 1.786, 18.37], [1.55, 0.896, 18.977], [1.551, 0.893, 15.859], [-0.0, 1.791, 21.472], [0.0, 1.791, 23.374], [1.55, 0.895, 23.973], [1.549, 0.897, 20.868], [-1.551, 4.484, 16.491], [-1.551, 4.48, 18.383], [-0.0, 3.578, 18.971], [-0.0, 3.583, 15.923], [-1.548, 4.478, 21.461], [-1.517, 4.496, 23.353], [0.0, 3.581, 23.973], [-0.0, 3.578, 20.865], [3.102, 1.783, 16.475], [3.102, 1.787, 18.374], [4.654, 0.896, 18.977], [4.653, 0.893, 15.859], [3.102, 1.787, 21.464], [3.102, 1.751, 23.354], [4.654, 0.895, 23.973], [4.655, 0.897, 20.868], [1.551, 4.484, 16.491], [1.551, 4.48, 18.383], [3.102, 3.58, 18.975], [3.102, 3.583, 15.923], [1.548, 4.478, 21.461], [1.517, 4.496, 23.353], [3.102, 3.582, 23.983], [3.102, 3.58, 20.873], [-0.0, 1.791, 26.472], [0.0, 1.791, 28.369], [1.55, 0.897, 28.971], [1.551, 0.894, 25.872], [-1.545, 4.48, 26.486], [-1.548, 4.478, 28.38], [-0.0, 3.58, 28.978], [-0.0, 3.582, 25.873], [3.102, 1.783, 26.483], [3.102, 1.787, 28.375], [4.654, 0.897, 28.971], [4.653, 0.894, 25.872], [1.545, 4.48, 26.486], [1.548, 4.478, 28.38], [3.102, 3.58, 28.97], [3.102, 3.582, 25.935]]}, "run_times": ["r²SCAN+rVV10 relaxation of a strained layer in VASP, 2 runs (32 atoms): 509 to 875 s each on 16 vCPUs (AMD EPYC, Intel Xeon).", "r²SCAN and HSE06 levels of a strained layer in VASP, 2 runs (32 atoms): 854 to 1,803 s each on 16 vCPUs (AMD EPYC).", "r²SCAN levels of a strained layer, without and with spin–orbit coupling, in VASP, 2 runs (32 atoms): 320 to 700 s each on 16 vCPUs (AMD EPYC).", "r²SCAN relaxation of the superlattice in VASP, 2 runs (96 atoms): 453 to 1,749 s each on 60 vCPUs (AMD EPYC)."]}